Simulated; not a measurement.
{"formula": "MnSe", "space_group": "Fm-3m", "property": "dielectric response", "method": {"name": "r²SCAN finite displacements for the vibrations and the Born charges, by forces and Berry phases, and HSE06 perturbation theory for the electronic permittivity, at 0 K, in its magnetic order and averaged over that order's domains", "program": "dft", "known_error": "In our tests of this method on magnetic insulators in which HSE06 gave a value, most of them with a U, the electronic permittivity was typically 5% from the measured one (12 crystals, whose mean errors reached 10%), and the static one typically 7% (15, many measured at room temperature, whose mean errors reached 21%)."}, "notes": ["The indices and the reflectance, at normal incidence, hold well below the gap and above the vibrations, and the polarisability is by Clausius and Mossotti's relation.", "The listed frequencies are harmonic, at Γ and transverse, with each degenerate set given once. Stability away from Γ wasn't calculated.", "The remaining notes are on the crystal's structure and ground state.", "A real form can lie above another if it is made at high pressure or temperature. DFT can also misrank two forms, as r²SCAN puts rutile above anatase, and hcp Co above bcc.", "The competing phase MnSe in space group F-43m has its ions in tetrahedra, and isn't the usual form, which is rock salt.", "r²SCAN can choose the wrong magnetic order, or give one to a crystal that really has none."], "caution": "Some of these results are doubtful; see the notes after them.", "structure": {"cell": {"a": 5.423}, "sites": [["Mn", "4a", 0, 0, 0], ["Se", "4b", 0.5, 0.5, 0.5]], "relaxed_in": "r²SCAN", "starting_structure": "a measured one from the Crystallography Open Database"}, "values": {"static_permittivity": 24.3, "electronic_permittivity": 8.06, "ionic_permittivity": 16.2, "refractive_index": 2.84, "principal_refractive_indices": [2.84, 2.84, 2.84], "birefringence": 0.0, "reflectance_below_the_gap": 0.23, "electronic_polarisability_Å3_per_formula_unit": 6.68, "static_permittivity_tensor": [[24.3, 0, 0], [0, 24.3, 0], [0, 0, 24.3]], "electronic_permittivity_tensor": [[8.06, 0, 0], [0, 8.06, 0], [0, 0, 8.06]], "born_charges_e": [{"site": "Mn", "mean": 2.76}, {"site": "Se", "mean": -2.76}], "infrared_active_frequencies_cm-1": [134], "permittivity_that_each_adds": [16.2], "other_optical_frequencies_cm-1": [], "highest_polar_longitudinal_frequency_cm-1": 232}, "measured": ["Measured: electronic permittivity 8 (α, between 0.1 and 1.0 eV, infrared reflectivity dispersion analysis).", "Measured: refractive index 3.12 (at 589 nm).", "Measured: static permittivity 22.6 (α, infrared reflectivity dispersion analysis)."], "ground_state": {"method": "r²SCAN", "program": "dft", "energy_above_hull_meV_per_atom": 40, "magnetic_order": "antiferromagnetic"}, "notes_on_the_results": {"notes": ["Those differ slightly, which adds to the error of any difference between the runs, and can by itself fail a check.", "Perturbation theory here doesn't take r²SCAN with spin, so the electronic permittivity is HSE06's, on the same structure. The field's first k-mesh was too coarse, so HSE06's response is from a finer one.", "The ions' part of the static permittivity comes from the vibration at 134 cm⁻¹, whose kinetic energy is 59% Mn and 41% Se.", "The structure's symmetry forbids piezoelectricity.", "For comparison, the crystal was relaxed again and calculated wholly in PBEsol, with a U of 3.9 eV on Mn. Its volume there is 1.2% larger. Its gap on the k-mesh is then 1.42 eV. That gives a mean electronic permittivity of 9.17 and a static one of 23.6, with the lowest vibration at 138 cm⁻¹. That relaxation, and any run in PBEsol with phonons or Berry phases, count in this record's times, but not in its values.", "The remaining notes are on the crystal's structure and ground state.", "The crystal lies 40 meV per atom above another structure of this formula, a measured one (COD 1010117) in space group F-43m.", "Without a U, the gap in r²SCAN of a compound with moments on an open d shell can be several times too narrow."]}, "run_times": {"this_property": ["r²SCAN finite-difference Γ-point phonons with their ground state (4 atoms, 196 k-points, spin-polarised): 21 s on 16 vCPUs (Intel Xeon).", "r²SCAN single point with Berry-phase polarisation, 3 runs (4 atoms, 8×8×8 k-mesh, spin-polarised): 16 to 54 s each on 4 vCPUs (Intel Xeon), summing to 1.7 min.", "HSE06 single point (4 atoms, 64 k-points, spin-polarised): 8 s on 16 vCPUs (Intel Xeon).", "HSE06 DFPT permittivity and Born charges with their ground state (4 atoms, 64 k-points, spin-polarised): 6.1 min on 16 vCPUs (Intel Xeon).", "PBEsol+U single point, 2 runs (4 atoms, spin-polarised): 5 s (108 k-points) and 9 s (500 k-points) on 4 vCPUs (AMD EPYC).", "PBEsol+U single point (4 atoms, 500 k-points, spin-polarised): 10 s on 4 vCPUs (Intel Xeon).", "PBEsol+U single point with band energies, 2 runs (4 atoms, 500 k-points, spin-polarised): 7 s (bands at 8 k-points) and 13 s (bands at 99 k-points) on 4 vCPUs (Intel Xeon).", "PBEsol+U DFPT permittivity and Born charges with their ground state (4 atoms, 64 k-points, spin-polarised): 33 s on 4 vCPUs (Intel Xeon).", "PBEsol+U DFPT permittivity and Born charges with their ground state (4 atoms, 196 k-points, further k-points of its own for the field's response, spin-polarised): 58 s on 4 vCPUs (Intel Xeon).", "HSE06 DFPT permittivity and Born charges with their ground state (4 atoms, 256 k-points, further k-points of its own for the field's response, spin-polarised): 3.2 min on 32 vCPUs (Intel Xeon).", "PBEsol+U relaxation (4 atoms, 108 k-points, spin-polarised, 4 steps): 7 s on 4 vCPUs (AMD EPYC).", "PBEsol+U single point with band energies, 2 runs (4 atoms, 500 k-points, spin-polarised): 7 s (bands at 8 k-points) and 9 s (bands at 99 k-points) on 4 vCPUs (AMD EPYC).", "PBEsol+U DFPT Γ-point phonons, permittivity and Born charges with their ground state (4 atoms, 196 k-points, further k-points of its own for the field's response, spin-polarised): 77 s on 4 vCPUs (Intel Xeon).", "Together these used 3.8 vCPU-hours."]}}